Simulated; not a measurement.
{"formula": "ZrRhAs", "space_group": "F-43m", "property": "large polarons", "method": {"name": "r²SCAN, by Fröhlich's model and Feynman's solution of it, from the band masses, the Born charges and the vibrations at Γ", "program": "dft", "known_error": "In our tests on six simple semiconductors and halides, the electrons' coupling lay within 20% of the value that follows from measurements in five (listed by Devreese, arXiv:cond-mat/0004497) and was half of it in CuCl (whose measured phonon we took from memory), and holes, edges of d or f bands and compounds of Pb, Bi or Po weren't tested."}, "notes": ["Spin–orbit coupling is left out. Where an edge is made of the levels of As, other than s levels, it can change that carrier's mass severalfold, and the other values change with the mass.", "Masses are in electron masses, at the polar phonons' energy from each band edge, and α is the Fröhlich coupling. The model leaves out short-range forces, which can trap a carrier whatever its α.", "Here k is in the reciprocal vectors of the cell that is given.", "The remaining notes are on the crystal's structure and ground state.", "The gap in r²SCAN is typically 20 to 30% too narrow, by our tests."], "caution": "Some of these results are doubtful; see the notes after them.", "values": {"electron_frohlich_coupling": 0.256, "electron_polaron_binding_meV": 8.2, "electron_polaron_mass_m_e": 0.41, "hole_frohlich_coupling": 0.273, "hole_polaron_binding_meV": 8.8, "hole_polaron_mass_m_e": 0.52, "mean_longitudinal_polar_phonon_meV": 32}, "structure": {"cell": {"a": 6.072}, "sites": [["Zr", "4a", 0, 0, 0], ["Rh", "4c", 0.25, 0.25, 0.25], ["As", "4b", 0.5, 0.5, 0.5]], "relaxed_in": "r²SCAN", "starting_structure": "a calculated one, made by putting other elements into a structure from the Materials Project or the Crystallography Open Database and relaxing it with the learned potential PET-OMat"}, "ground_state": {"method": "r²SCAN", "program": "dft", "energy_above_hull_meV_per_atom": 9, "magnetic_order": "none"}, "notes_on_the_results": {"notes": ["ε∞ is 15.40 and ε₀ is 21.4, and 1/ε∞ − 1/ε₀, as a mean over directions, is 0.0182. The longitudinal polar modes that screen most lie at about 32 meV.", "Electrons, at a point near k = (0.5, 0, 0): the conductivity mass is 0.39, and α uses ⟨√m⟩² = 0.47. Summed over the polar modes, α is 0.26, and with a mean phonon of 32 meV the length √(ħ/2mω) is 16.0 Å. The polaron is bound by 8.2 meV, and its mass is 0.41. With the band's anisotropy, the coupling is taken to add to the polaron's mass as α = 0.32 would in a round band. By direction and band, the masses run from about 0.26 to 2.4 or more, so one mass stands for them only roughly. At 0.26 Å⁻¹ from this edge the band is still within 0.04 eV of it, where even the heaviest fitted mass would put it 0.11 eV away. So the band is flatter along that way than the model takes it to be, or has another valley there, and these carriers' values are rough.", "Holes, at Γ: the conductivity mass is 0.50, and α uses ⟨√m⟩² = 0.53, over 3 bands. Summed over the polar modes, α is 0.27, and with a mean phonon of 32 meV the length √(ħ/2mω) is 15.0 Å. The polaron is bound by 8.8 meV, and its mass is 0.52. With the band's anisotropy, the coupling is taken to add to the polaron's mass as α = 0.30 would in a round band. By direction and band, the masses run from about 0.15 to 2.3 or more, so one mass stands for them only roughly.", "With so narrow a calculated gap, ε∞ and a light band's mass can be far off, and the polarons' values with them.", "The remaining notes are on the crystal's structure and ground state.", "The crystal lies 9 meV per atom above another structure of this formula, one built by analogy with a form of ZrRhP, in space group Pnma."]}, "run_times": {"this_property": ["r²SCAN DFPT Γ-point phonons, permittivity and Born charges with their ground state (3 atoms, 7×7×7 k-mesh, further k-points of its own for the field's response): 23 s on 4 vCPUs (Intel Xeon).", "r²SCAN single point with band energies, 2 runs (3 atoms, 6×6×6 k-mesh, bands at 49 k-points): 5 s each on 4 vCPUs (Intel Xeon).", "Together these used 2.2 vCPU-minutes."]}}